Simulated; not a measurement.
{"formula": "MgAs2Te4", "space_group": "R-3m", "property": "spin–orbit splittings at the band edges", "method": {"name": "r²SCAN with spin–orbit coupling", "program": "dft", "known_error": "In our tests on 11 semiconductors with no atom heavier than tellurium, r²SCAN's split-off energies were typically 5% under the measured ones (in Carrier and Wei, arXiv:cond-mat/0403409), while its gaps are usually too narrow, and its spin splittings have had only one test against measurement (Sakano et al., arXiv:1205.3005)."}, "notes": ["The bands, and so the gap, were made self-consistent with spin–orbit coupling, with no atom moved.", "The crystal has an inversion, which with time reversal keeps every level twofold, so no band's spins are split.", "Coordinates of k are in the reciprocal axes of the conventional cell.", "The remaining notes are on the crystal's structure and ground state.", "Without spin–orbit coupling, a narrow gap in r²SCAN+rVV10 of a compound of Sb, Te, Hg or Tl can be too wide as well as too narrow."], "structure": {"cell": {"a": 4.106, "c": 40.143}, "sites": [["Mg", "3a", 0, 0, 0], ["As", "6c", 0, 0, 0.423], ["Te", "6c", 0, 0, 0.1276], ["Te", "6c", 0, 0, 0.2904]], "relaxed_in": "r²SCAN+rVV10", "starting_structure": "a calculated one from the Alexandria database"}, "values": {"r²SCAN_gap_without_the_coupling_eV": 0.79, "r²SCAN_gap_with_the_coupling_eV": 0.71, "valence_top_at": "near k = (0.06, 0.05, 1.47)", "conduction_bottom_at": "Γ", "valence_spin_splitting_meV": 0, "valence_spin_splitting_coefficient_α_eV_Å": 0, "conduction_spin_splitting_meV": 0, "conduction_spin_splitting_coefficient_α_eV_Å": 0}, "ground_state": {"method": "r²SCAN+rVV10", "program": "dft", "energy_above_hull_meV_per_atom": 55, "magnetic_order": "none"}, "notes_on_the_results": {"notes": ["Without the coupling, neither edge is a threefold level that lies clear of the other bands, so no split-off energy is given."]}, "run_times": {"this_property": ["r²SCAN single point, 2 runs (7 atoms): 8 s (64 k-points) and 12 s (256 k-points) on 4 vCPUs (AMD EPYC).", "r²SCAN single point with band energies, 3 runs (7 atoms, 128 k-points): from 12 s (bands at 37 k-points) to 18 s (bands at 89 k-points) on 4 vCPUs (AMD EPYC), summing to 44 s.", "r²SCAN+SOC single point with band energies (7 atoms, 100 k-points, with a search for the band edges over many further k-points): 10 s on 16 vCPUs (AMD EPYC).", "Together these used 6.9 vCPU-minutes."]}}